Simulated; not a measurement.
{"formula": "In3Te", "space_group": "I4/mmm", "property": "orbital make-up of the electronic states", "method": {"name": "r²SCAN+rVV10, with Löwdin's projections of the states", "program": "our DFT code", "known_error": "In our tests on 61 crystals, our DFT code and VASP agreed within 0.05 eV on a centre and 1 point on a share nine times in ten, but another choice of orbitals often changes a share by 10 to 60% of itself, and typically moves a centre by 0.1 eV, or by 0.3 for an early metal's d and 0.7 for a metal's p."}, "notes": ["Our DFT code projects the states on free atoms' orbitals, made orthogonal by Löwdin's method, and our own script averages over energy, so counts and shares are approximate.", "A shell's centre is the mean energy of the middle 80% of its filled states, over all its element's atoms, and its marks are the means around their 10% and 90% points. Its count includes its share of the bonds, so a formally empty shell has one too.", "Energies are from the Fermi level, and states are counted down to −17 eV. A shell may have gaps between its marks, so its centre is a mean and needn't be a level. Weight in a distant band can pull a mark far out, and the centre too.", "Densities of states are of both spins, and are converged to about 5%, except beside narrow peaks and in dips. Those at the Fermi level are averaged over about 0.1 eV, so beside a steep edge they take in its tail.", "The rest of the states lies in shells that aren't named, such as most elements' outer s, or in no orbital, as between the atoms.", "These states are calculated without spin–orbit coupling, which would split In 5p and Te 5p."], "structure": {"cell": {"a": 4.645, "c": 21.137}, "sites": [["In", "4c", 0, 0.5, 0], ["In", "4d", 0, 0.5, 0.25], ["In", "4e", 0, 0, 0.1318], ["Te", "4e", 0, 0, 0.3802]], "relaxed_in": "r²SCAN+rVV10", "starting_structure": "a calculated one from the Alexandria database"}, "values": {"filled_shells": {"In 5s": {"electrons_per_atom": 1.5, "centre_eV": -4.29, "lower_mark_eV": -7.4, "upper_mark_eV": -1.0}, "In 5p": {"electrons_per_atom": 1.5, "centre_eV": null, "lower_mark_eV": null, "upper_mark_eV": -0.8}, "Te 5s": {"electrons_per_atom": 1.8, "centre_eV": -11.15, "lower_mark_eV": -12.0, "upper_mark_eV": -5.5}, "Te 5p": {"electrons_per_atom": 4.2, "centre_eV": -2.84, "lower_mark_eV": -6.1, "upper_mark_eV": -0.9}}, "states_at_the_fermi_level_per_eV_per_atom": 0.32, "mean_states_per_eV_per_atom_in_ranges_from_the_fermi_level": {"−1.5 to 0 eV": 0.46, "−0.3 to 0 eV": 0.31, "0 to 0.3 eV": 0.33, "0 to 1.5 eV": 0.46}, "shares_at_the_fermi_level_percent": {"In 5p": 59, "In 5s": 20, "Te 5p": 15, "Te 5s": 3, "the rest": 3}, "states_at_the_fermi_level_per_eV_per_atom_of_its_element": {"In 5s": 0.086, "In 5p": 0.25, "Te 5s": 0.038, "Te 5p": 0.19}}, "ground_state": {"method": "r²SCAN+rVV10", "program": "our DFT code", "energy_above_hull_meV_per_atom": 137, "magnetic_order": "none"}, "notes_on_the_results": {"notes": ["Part of In 5p lies far down, among the s bands, which pull its lower mark down to −9.7 eV, and can pull its centre too, which comes out at −3.99 eV, so neither is given as a value.", "Within 1.5 eV of the Fermi level the density of states, per eV and atom and averaged over about 0.1 eV, is highest (0.64) at −1.30 eV. Within 1.5 eV of the Fermi level it is lowest (0.30) at −0.15 eV."]}, "run_times": {"this_property": ["Our DFT code, r²SCAN+rVV10 single point with density of states (8 atoms, 8×8×8 k-mesh, 15×15×15 k-mesh for the density of states): 56 s on 16 vCPUs (Intel Xeon)."]}}